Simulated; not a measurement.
{"material": "amorphous SiO₂/largely crystalline HfO₂ with an oxide layer of 50% Ba and 50% Nb", "family": "dipole layers between amorphous silica and largely crystalline hafnia", "design": {"dopant": "Ba", "codopant": "Nb", "share": 50}, "added_cations_1e14_per_cm2": {"Ba": 3.63, "Nb": 3.63}, "method": "Learned potentials made this structure. NEP89 quenched the two films, and PET-MAD relaxed them, and then, with every mass set to 25 u, melted the middle of the stack at 5000 K, held it at 3200 K for 4.5 ps, cooled it to 1400 K in 9 ps and then to 100 K, and relaxed it. r²SCAN at 500 eV (PAW, Γ point, dipole correction) then relaxed it for up to 12 steps, towards 0.12 eV/Å. Atoms tagged 0 stayed where the potentials put them, and those tagged 2 moved as one body. The undoped stacks' and crystalline oxides' values were calculated beforehand in the DFT code, with the same PAW files. A threshold shift is the vacuum step of a blank, which is the same stack with a layer of HfO₂, less this stack's.", "check_against_measurements": "This method missed its check: for six elements, differences between mean shifts were 0.32 V off, where 0.25 was allowed and predicting no change gives 0.44. That supports a large change's direction, and not its size. The other quantities are unchecked. No measured shift was compared for Ba. No measured shift was compared for Nb.", "limits": "There is no silicon channel, gate metal or fixed charge, and the layer was put at the interface by hand. The potentials have no explicit long-range electrostatics. PET-MAD's energies favour large dipoles more than r²SCAN's do, so it probably exaggerates differences between layers. The slab's free faces can set its gap. The melt's height is fixed by an assumed volume for each oxide, which the added thickness mostly repeats.", "note": "This is one small glass. Its step scatters from glass to glass by 0.6 to 1.2 V, depending on the layer, so only the mean of many is a prediction. A state's shares are as the DFT code divides it among the atoms, and another division would give other shares.", "zero_of_the_shifts": "The blank only adds HfO₂ to HfO₂, which should shift nothing, yet its vacuum step lies 0.26 ± 0.05 V from that of the stack with no layer, for an unknown cause. So the zero of these shifts is unsure by about that much, and those from the blank were mostly more negative than the measured ones.", "threshold_shift_of_all_cells_V": {"mean": -0.804, "standard_error": 0.074, "cells": 128, "mean_from_the_stack_with_no_layer": -0.539}, "r2SCAN": {"vacuum_step_hafnia_less_silica_eV": 0.04, "slab_gap_eV": 2.505, "highest_filled_state_shares": {"Si": 0.0, "O": 0.95, "Hf": 0.05, "Nb": 0.0, "Ba": 0.0}, "lowest_empty_state_shares": {"Si": 0.0, "O": 0.32, "Hf": 0.04, "Nb": 0.64, "Ba": 0.01}, "threshold_shift_V": -1.641, "largest_force_left_eV_per_angstrom": 0.078, "dopants": {"Ba": {"effective_coordination_number": 5.76, "oxygen_bond_angstrom": 2.756, "share_of_its_oxygens_on_Si": 0.24, "share_of_its_oxygens_on_Hf": 0.53}, "Nb": {"effective_coordination_number": 4.59, "oxygen_bond_angstrom": 1.909, "share_of_its_oxygens_on_Si": 0.13, "share_of_its_oxygens_on_Hf": 0.47}}, "Si_O_Si_bridges": 46, "oxygens_on_one_Si": 4, "O_O_bonds": 0}, "structure_from_the_learned_potentials": {"cell_angstrom": [10.5, 10.5, 30.0], "elements": "Si Si Si Si O Si O O O O O O O O Si O Si O O O O Si Si O Si O Si Si O Si O Si O O Si O O Si Si O Si O O O Si O Si O O O O O O O O Si O O O Si O O O O O O Si O O O Si O O O O Hf Hf Hf O O Hf O Hf O Hf O O Hf O O Hf Hf O O Hf Hf O O Hf Hf O O O O Hf O O Hf O Hf O O Hf O O O O O O O Hf O O O O Hf Hf O O O O O Hf Hf O O O O O O O O Hf Hf O O Nb O O O Nb O O O Ba O O Nb Ba O O Ba O Nb O Ba", "tags": "1011010101001010100110011001000000101001000111001101111100101101010111101222222221111221111221211111112211122121212122121112112122111222121222221111111111111111111111", "positions_angstrom": [[5.755, 8.818, 13.013], [0.029, 0.477, 6.37], [4.233, 1.231, 11.119], [1.376, 1.095, 10.03], [0.359, 4.674, 5.731], [9.345, 2.55, 11.23], [9.82, 3.483, 7.753], [8.648, 1.18, 11.852], [0.684, 6.24, 7.94], [6.831, 9.694, 12.1], [0.181, 1.954, 5.718], [3.672, 9.9, 8.022], [10.214, 7.562, 10.218], [10.15, 7.222, 5.742], [4.45, 3.871, 9.667], [7.643, 7.976, 5.82], [10.309, 6.2, 9.297], [6.54, 6.491, 7.618], [8.519, 3.264, 5.45], [4.868, 10.489, 10.275], [1.396, 8.287, 12.275], [5.299, 6.483, 8.63], [2.772, 0.63, 7.421], [5.802, 2.31, 15.055], [8.298, 10.103, 11.515], [7.267, 3.893, 7.672], [9.726, 9.904, 8.891], [2.03, 5.088, 11.129], [4.418, 3.445, 8.121], [9.18, 8.419, 6.246], [9.658, 9.838, 5.571], [4.358, 3.107, 6.551], [4.987, 6.878, 5.539], [2.139, 1.494, 8.649], [10.431, 4.886, 13.104], [1.559, 10.446, 6.578], [4.221, 8.56, 12.42], [0.732, 6.16, 6.31], [6.57, 6.749, 6.03], [5.229, 7.999, 9.262], [3.713, 6.039, 6.202], [9.44, 8.628, 7.865], [3.912, 6.239, 7.806], [4.938, 2.588, 10.543], [4.215, 9.268, 9.41], [2.935, 6.41, 11.395], [8.556, 4.02, 8.627], [9.779, 0.637, 7.815], [5.529, 9.829, 14.379], [10.006, 6.43, 12.608], [2.232, 6.563, 5.809], [0.294, 2.151, 10.606], [5.343, 5.258, 9.726], [9.345, 9.034, 12.243], [8.446, 3.172, 10.014], [10.377, 7.819, 11.836], [7.074, 5.351, 5.379], [8.817, 5.601, 8.95], [9.508, 3.669, 12.417], [9.993, 3.36, 6.142], [0.665, 5.224, 10.263], [2.607, 1.064, 11.084], [3.708, 4.437, 5.854], [0.574, 10.174, 9.79], [3.584, 1.677, 6.462], [1.475, 4.606, 12.577], [7.146, 3.866, 6.048], [2.973, 4.101, 10.29], [2.91, 8.721, 10.193], [8.455, 9.947, 9.908], [2.89, 8.009, 11.64], [5.812, 2.971, 5.817], [0.886, 2.596, 20.454], [0.72, 6.597, 24.568], [7.723, 6.597, 24.561], [4.223, 10.478, 23.09], [5.972, 2.643, 24.191], [7.722, 10.48, 23.092], [5.972, 4.113, 22.798], [9.474, 6.642, 22.605], [9.471, 2.642, 24.197], [7.748, 0.819, 16.456], [4.488, 9.614, 19.202], [3.801, 6.918, 15.327], [0.638, 9.15, 19.056], [5.973, 6.641, 22.605], [9.473, 4.114, 22.807], [4.391, 4.27, 19.196], [7.73, 8.003, 20.874], [4.318, 5.379, 20.918], [7.766, 9.508, 19.409], [7.723, 5.228, 23.088], [7.718, 3.79, 24.618], [3.092, 10.024, 14.952], [0.722, 5.23, 23.093], [7.625, 4.335, 18.946], [4.171, 0.242, 20.917], [1.389, 1.149, 16.958], [0.533, 4.172, 19.311], [2.445, 1.188, 20.481], [5.92, 5.625, 18.814], [6.026, 3.021, 19.13], [2.469, 1.394, 22.608], [2.471, 9.366, 22.807], [9.589, 1.373, 20.486], [0.705, 0.111, 20.928], [3.918, 8.96, 17.353], [0.72, 10.48, 23.094], [5.974, 1.39, 22.608], [5.954, 6.896, 20.488], [2.468, 6.644, 22.61], [9.553, 0.154, 18.888], [4.222, 5.229, 23.089], [9.094, 2.988, 19.388], [4.224, 6.595, 24.564], [6.102, 8.35, 19.087], [9.471, 9.365, 22.802], [4.223, 3.788, 24.616], [0.617, 7.983, 20.737], [5.973, 9.362, 22.801], [6.329, 1.81, 17.284], [7.934, 0.252, 20.947], [7.674, 5.428, 20.825], [0.722, 1.348, 24.568], [0.596, 5.439, 20.934], [9.386, 6.837, 20.464], [2.472, 2.642, 24.194], [7.433, 3.678, 17.037], [7.721, 9.039, 24.618], [0.719, 9.04, 24.619], [9.268, 8.164, 18.857], [2.432, 5.091, 19.182], [2.348, 6.768, 20.403], [2.471, 7.893, 24.195], [4.223, 9.037, 24.618], [0.722, 3.79, 24.621], [9.481, 5.46, 18.816], [7.722, 1.347, 24.567], [4.058, 7.927, 20.399], [4.221, 1.346, 24.563], [2.472, 4.115, 22.805], [9.471, 1.393, 22.611], [5.972, 7.891, 24.191], [9.471, 7.891, 24.191], [6.27, 7.843, 16.304], [3.235, 2.462, 19.01], [2.837, 2.59, 17.028], [4.005, 4.098, 17.098], [6.182, 0.261, 18.658], [4.356, 1.237, 16.809], [4.657, 8.47, 15.769], [4.524, 1.232, 12.718], [1.805, 7.548, 18.632], [10.333, 4.834, 14.685], [9.617, 2.584, 15.859], [1.19, 3.649, 17.383], [2.942, 2.394, 15.039], [4.407, 1.236, 14.612], [5.941, 5.349, 15.366], [2.424, 10.238, 19.078], [0.011, 0.265, 14.67], [1.549, 6.217, 16.46], [6.383, 7.501, 13.616], [1.359, 10.252, 15.749], [0.588, 8.859, 16.682], [8.316, 9.171, 15.258]]}, "structure_after_r2SCAN": {"cell_angstrom": [10.5, 10.5, 30.0], "elements": "Si Si Si Si O Si O O O O O O O O Si O Si O O O O Si Si O Si O Si Si O Si O Si O O Si O O Si Si O Si O O O Si O Si O O O O O O O O Si O O O Si O O O O O O Si O O O Si O O O O Hf Hf Hf O O Hf O Hf O Hf O O Hf O O Hf Hf O O Hf Hf O O Hf Hf O O O O Hf O O Hf O Hf O O Hf O O O O O O O Hf O O O O Hf Hf O O O O O Hf Hf O O O O O O O O Hf Hf O O Nb O O O Nb O O O Ba O O Nb Ba O O Ba O Nb O Ba", "tags": "1011010101001010100110011001000000101001000111001101111100101101010111101222222221111221111221211111112211122121212122121112112122111222121222221111111111111111111111", "positions_angstrom": [[5.844, 8.653, 12.883], [0.029, 0.477, 6.37], [4.263, 1.198, 11.096], [1.39, 1.08, 10.033], [0.359, 4.674, 5.731], [9.345, 2.518, 11.194], [9.82, 3.483, 7.753], [8.674, 1.146, 11.832], [0.684, 6.24, 7.94], [6.846, 9.641, 12.007], [0.181, 1.954, 5.718], [3.672, 9.9, 8.022], [10.263, 7.529, 10.21], [10.15, 7.222, 5.742], [4.458, 3.859, 9.667], [7.643, 7.976, 5.82], [10.319, 6.172, 9.298], [6.54, 6.491, 7.618], [8.519, 3.264, 5.45], [4.886, 10.479, 10.219], [1.429, 8.249, 12.268], [5.299, 6.483, 8.63], [2.772, 0.63, 7.421], [5.863, 1.94, 15.01], [8.318, 10.068, 11.496], [7.267, 3.893, 7.672], [9.726, 9.904, 8.891], [2.01, 5.028, 11.101], [4.418, 3.445, 8.121], [9.18, 8.419, 6.246], [9.658, 9.838, 5.571], [4.358, 3.107, 6.551], [4.987, 6.878, 5.539], [2.139, 1.494, 8.649], [10.427, 4.831, 13.084], [1.559, 10.446, 6.578], [4.285, 8.44, 12.316], [0.732, 6.16, 6.31], [6.57, 6.749, 6.03], [5.233, 7.994, 9.251], [3.713, 6.039, 6.202], [9.44, 8.628, 7.865], [3.912, 6.239, 7.806], [4.95, 2.576, 10.537], [4.212, 9.254, 9.4], [2.896, 6.364, 11.323], [8.556, 4.02, 8.627], [9.779, 0.637, 7.815], [5.608, 9.542, 14.304], [10.044, 6.397, 12.61], [2.232, 6.563, 5.809], [0.304, 2.14, 10.584], [5.346, 5.25, 9.721], [9.362, 8.988, 12.194], [8.436, 3.134, 9.984], [10.41, 7.784, 11.828], [7.074, 5.351, 5.379], [8.817, 5.601, 8.95], [9.488, 3.653, 12.356], [9.993, 3.36, 6.142], [0.642, 5.147, 10.235], [2.629, 1.046, 11.073], [3.708, 4.437, 5.854], [0.579, 10.164, 9.782], [3.584, 1.677, 6.462], [1.469, 4.543, 12.551], [7.146, 3.866, 6.048], [2.97, 4.06, 10.266], [2.902, 8.701, 10.165], [8.456, 9.944, 9.885], [2.906, 7.955, 11.598], [5.812, 2.971, 5.817], [0.915, 2.06, 20.221], [0.74, 6.054, 24.373], [7.743, 6.054, 24.366], [4.243, 9.935, 22.895], [5.992, 2.1, 23.996], [7.742, 9.937, 22.897], [5.992, 3.57, 22.603], [9.495, 6.099, 22.41], [9.492, 2.099, 24.002], [7.867, 0.394, 16.28], [4.505, 9.085, 18.998], [3.913, 6.499, 15.038], [0.664, 8.66, 18.918], [5.994, 6.098, 22.41], [9.493, 3.57, 22.611], [4.441, 3.785, 19.012], [7.761, 7.49, 20.676], [4.357, 4.854, 20.729], [7.788, 8.999, 19.215], [7.743, 4.685, 22.892], [7.738, 3.247, 24.423], [3.161, 9.65, 14.788], [0.743, 4.687, 22.898], [7.68, 3.854, 18.773], [4.191, -0.296, 20.705], [1.424, 0.722, 16.786], [0.551, 3.672, 19.138], [2.473, 0.669, 20.283], [5.959, 5.13, 18.616], [6.072, 2.527, 18.912], [2.489, 0.85, 22.413], [2.491, 8.823, 22.612], [9.614, 0.858, 20.301], [0.738, -0.419, 20.728], [3.937, 8.423, 17.14], [0.74, 9.937, 22.898], [5.994, 0.847, 22.412], [5.985, 6.388, 20.306], [2.489, 6.101, 22.414], [9.582, -0.341, 18.7], [4.242, 4.686, 22.894], [9.107, 2.502, 19.264], [4.244, 6.052, 24.368], [6.127, 7.834, 18.905], [9.492, 8.822, 22.606], [4.243, 3.245, 24.421], [0.641, 7.466, 20.575], [5.993, 8.819, 22.606], [6.412, 1.341, 17.106], [7.949, -0.264, 20.744], [7.7, 4.917, 20.635], [0.742, 0.805, 24.373], [0.615, 4.914, 20.745], [9.412, 6.33, 20.283], [2.492, 2.099, 23.998], [7.533, 3.222, 16.854], [7.741, 8.496, 24.423], [0.739, 8.497, 24.424], [9.314, 7.662, 18.67], [2.458, 4.603, 19.008], [2.376, 6.258, 20.234], [2.491, 7.35, 24.0], [4.243, 8.494, 24.422], [0.743, 3.247, 24.426], [9.513, 4.964, 18.626], [7.743, 0.804, 24.372], [4.087, 7.405, 20.205], [4.242, 0.803, 24.367], [2.492, 3.572, 22.609], [9.492, 0.85, 22.416], [5.993, 7.348, 23.996], [9.491, 7.348, 23.996], [6.338, 7.393, 16.099], [3.276, 1.995, 18.84], [2.838, 2.164, 16.889], [4.005, 3.687, 16.93], [6.205, -0.272, 18.41], [4.383, 0.799, 16.65], [4.735, 8.043, 15.551], [4.609, 1.084, 12.659], [1.862, 7.092, 18.481], [10.294, 4.701, 14.65], [9.669, 2.196, 15.613], [1.203, 3.212, 17.187], [2.955, 2.02, 14.901], [4.446, 0.876, 14.55], [6.024, 4.876, 15.278], [2.449, 9.77, 18.847], [0.085, -0.15, 14.492], [1.722, 5.794, 16.344], [6.497, 7.311, 13.363], [1.412, 9.82, 15.58], [0.629, 8.409, 16.473], [8.452, 8.699, 15.19]]}, "run_times": ["melt and quench of 2 cells with the learned potential PET-MAD, 64 runs (166 atoms): 2,887 to 5,037 s each on 4 vCPUs (AMD EPYC, Intel Xeon).", "r²SCAN relaxation, 128 runs (166 atoms): 111 to 1,310 s each on 16 vCPUs (AMD EPYC, Intel Xeon).", "HSE06 single point, 4 runs (166 atoms): 377 to 458 s each on 16 vCPUs (AMD EPYC)."]}